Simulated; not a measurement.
{"fragment": "AlH2", "formula": "AlH2", "face": "IrAl(110)", "about": "Part of a network of reactions for the thermal atomic layer deposition of IrAl on itself. The slab was cut from the crystal at rev-vdW-DF2's lattice (a = 3.006 Å), and is 6.5 Å thick, with its lowest 50% of atoms held and Al and Ir outermost. In rev-vdW-DF2 it had the lowest surface energy, by only 1 to 3%, of 8 endings of 5 low-index faces that aren't polar, each in its smallest cell, at chemical potentials midway between those of the film's equilibria with its two neighbouring solids. In rev-vdW-DF2's tests of this slab with Cl, CO and an adatom, a finer k-mesh than the energies' moved an energy of adsorption by up to 0.04 eV (2.2%), a wider cell (where the site was the same) by 0.02 eV (1.0%), and more held layers by 0.08 eV (4.1%), where the percentages are of those energies' mean size.", "method": "Plane-wave PAW DFT. rev-vdW-DF2 made the structures and vibrations, from starts that learned potentials proposed, and r²SCAN+rVV10, optB88-vdW and RPBE are single points on those structures. optB88-vdW is close kin to rev-vdW-DF2, so their agreement shows little, and RPBE has no dispersion, so it binds large fragments too weakly. A star marks what is adsorbed. Each fragment is alone in its cell on a clean face, where a film that grows is crowded and rough. Energies are electronic, with no zero-point energy unless they say so. The slab is Al32Ir32, with its lowest 32 atoms held, in a cell of 1.02 nm² by 22.5 Å, with a dipole correction. Its k-mesh is 2×2 shifted for structures and 3×3 for energies, which are extrapolated from a Gaussian smearing of 0.2 eV. Each energy had a search for lower electronic states. rev-vdW-DF2's also tested for a magnet, and the other methods have spin only where it found one. Free molecules and solids were relaxed in rev-vdW-DF2 too, in cells and meshes of their own, and each method has one cutoff for them and the slab. Atoms count as bonded within 1.22 times the sum of their covalent radii plus 0.1 Å, and hollows of different stacking aren't told apart. Wavenumbers are with the slab held still, so by the reduced mass the stretch of a bond to one of its atoms is too low, by up to about half where that atom is much the lighter.", "search": "The learned potential PET-MAD relaxed 32 starts, which were made by docking it at random sites. It then tried 16 changes to the lowest. Another learned potential relaxed 96 more starts. DFT relaxed 5 of the proposed structures.", "known_errors": ["Against 9 binding energies of H, O and small molecules on Ru, Rh and Ir, derived from measurements, the mean absolute error was 0.33 eV (29% of the mean size) in rev-vdW-DF2, 0.49 (43%) in r²SCAN+rVV10, 0.33 (29%) in optB88-vdW and 0.29 (25%) in RPBE. In rev-vdW-DF2, all of them were too strong. RPBE's error is mostly that of NH₃ and two alkanes, which it binds too weakly or not at all. In rev-vdW-DF2, 7 differences between them of over 0.2 eV (0.61 on average) were 25% off, and 100% had the right sign. So rev-vdW-DF2 missed our pass mark (0.2 eV and 25%, with differences under 50% off and 85% right in sign). Trends between faces are barely tested. No measured case had a halogen, a precursor or a large ligand, or was on Mo or a compound.", "In all 26 whole reactions that were checked against tabulated enthalpies (of metal halides, carbonyls and RuO₄), all four methods put the way from the gaseous precursor to the film too far uphill, by a mean 1.6 to 1.9 eV a molecule (47% to 57% of the mean size). Their spread doesn't show this error, and how it's shared among the steps is unknown.", "A random 75 early fragments were searched again, about three times as hard and from another seed. In rev-vdW-DF2 that found a state over 0.1 eV lower (3% of a mean formation energy) in 6 of them, by at most 0.8 eV. The larger ones among them had had about 50 to 65 starts on PET-MAD, where later ones have 112."], "first_starts_that_became_something_else_on_PET-MAD": {"Al* + 2 H*": 13, "AlH* + H*": 10}, "formation_energy_eV": {"reaction": "Al(solid) + H2(g) → AlH2*", "rev-vdW-DF2": -1.94, "r²SCAN+rVV10": -2.22, "optB88-vdW": -1.94, "RPBE": -1.66, "range": "0.56 eV, 29% of their mean size (0.28 eV without RPBE)", "signs": "agree"}, "in_rev-vdW-DF2": {"bonded": "Al to 2 Al and 2 Ir; H to 1 Ir", "bonds_to_the_slab_Å": {"Al1–Ir(s)": [2.4, 2.54], "Al1–Al(s)": [2.94, 2.94], "H2–Ir(s)": [1.64]}, "own_bonds_Å": {"Al1–H3": 1.58}, "bader_charge_e": 1.06, "bader_charges_e": {"Al1": 1.96, "H2": -0.21, "H3": -0.69}, "work_function_eV": {"clean": 5.22, "with_it": 5.05}, "d_band_centre_of_the_bonded_atoms_when_clean_eV": -1.69, "largest_move_of_a_slab_atom_Å": 0.21, "wavenumbers_cm-1": "114 193 221 344 410 493 616 1894 1960", "poses_and_their_eV_above_it_on_the_structures_mesh": [["Al to 2 Al and 2 Ir; H to 1 Ir", 0.0], ["Al to 2 Al and 2 Ir; H to 1 Al", 0.77], ["Al to 1 Al and 2 Ir; H to 1 Al and 2 Ir", 1.39]], "structure_Å": "Al1 0.00 0.00 1.84; H2 -1.20 -1.70 1.56; H3 -0.05 -0.06 3.42; Al(s) 1.71 -1.40 -0.10; Al(s) -1.89 1.15 -0.10; Ir(s) 0.77 1.08 -0.16; Ir(s) -0.98 -1.39 -0.04"}, "notes_on_the_results": {"doubts": ["It is 0.77 eV higher in rev-vdW-DF2 in the lowest pose found with no bond past the usual limit."]}, "run_times": ["a search for a fragment's poses with the learned potential PET-MAD (67 atoms): 78 s on 16 vCPUs (AMD EPYC).", "relaxations with a learned potential, and not DFT (67 atoms): 9 s on one shared H100.", "rev-vdW-DF2 relaxation of a slab, 6 runs (64 to 67 atoms): 18 to 75 s each on 16 vCPUs (AMD EPYC, Intel Xeon).", "rev-vdW-DF2 single point on a slab, with a search for lower electronic states, 3 runs (64 to 67 atoms): 18 to 366 s each on 16 vCPUs (AMD EPYC).", "r²SCAN+rVV10 single point on a slab, with a search for lower electronic states, 2 runs (64 to 67 atoms): 67 to 250 s each on 16 vCPUs (AMD EPYC, Intel Xeon).", "optB88-vdW single point on a slab, with a search for lower electronic states, 2 runs (64 to 67 atoms): 24 to 47 s each on 16 vCPUs (AMD EPYC, Intel Xeon).", "RPBE single point on a slab, with a search for lower electronic states, 2 runs (64 to 67 atoms): 18 to 33 s each on 16 vCPUs (AMD EPYC).", "rev-vdW-DF2 force constants of an adsorbate by finite differences in the DFT code (67 atoms): 418 s on 16 vCPUs (Intel Xeon)."]}